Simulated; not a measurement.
{"material": "Au(111) on IrO₂(110) (rutile structure)", "family": "metal films on metallic oxides", "design": {"metal": "Au(111)", "substrate": "IrO2(110)"}, "interface": "Au(111) on IrO₂(110) (rutile structure)", "metal_structure": "fcc", "model": "A clean film on a clean face, at 0 K. It is strained to a common cell with at least six of its atoms to a layer, and never to a smaller one or a multiple of that, even where the two lattices match, so it usually meets the face at many different sites. The work of adhesion is the work to part them, or twice the metal's surface energy if that is less. The contact angle follows from it by the Young–Dupré equation.", "method": "r²SCAN+rVV10 with PAW at 450 eV, in the DFT code. The learned potential PET-MAD searched for the face's reconstruction and the film's placing, and DFT relaxed the lowest that it found, with the ceramic's lower half held and the film's outer layers rigid. There is no dipole correction. The metal's surface energy is for the film's own strain, by r²SCAN+rVV10, with its own PAW datasets and a smooth cutoff centred on 420 eV. The crystal was strained in the plane as the film is, and its planes' spacing was relaxed. A slab of eight such planes, with one cell in the plane and so no room to reconstruct, was relaxed along its normal, and counted from that crystal. Left free, its planes had moved sideways by under 0.5 Å. With no strain that method gives 1.21 J/m², against 1.22 at 450 eV in the DFT code. Each material's crystal, the ceramic's surface energy and an insulator's band edges were calculated once beforehand, and aren't among this design's timed runs. The crystals and edges are from the DFT code, and a surface energy whose method isn't given above is from the DFT code.", "check_against_measurements": {"summary": "No measurement of wetting was found for these crystals, so the values are unchecked. On insulating oxides and halides, the same method's changes were 0.73 J/m² off, against 0.84 for predicting none.", "properties": {}}, "known_limit": "There is no Hubbard U, and no spin unless the metal is a magnet, so the oxide's metal ions at the cut face may be poorly described.", "caution": "Some of these results are doubtful; see the notes after them.", "work_of_adhesion_J_per_m2": 1.68, "work_to_part_J_per_m2": 1.68, "work_to_part_before_sides_relax_J_per_m2": 2.06, "work_to_part_by_PET_MAD_J_per_m2": 1.06, "given_back_as_sides_relax_J_per_m2": {"film": 0.2, "ceramic": 0.18}, "contact_angle_degrees": 79, "metal_surface_energy_J_per_m2": 1.42, "ceramic_surface_energy_mean_of_both_faces_J_per_m2": 2.08, "first_layer_above_highest_ceramic_atom_angstrom": 1.7, "first_layer_to_nearest_ceramic_atom": {"Au–O": {"least_angstrom": 2.11, "mean_angstrom": 2.57, "film_atoms": 15, "film_atoms_near_the_least": 8, "near_means_within_angstrom": 0.35}, "Au–Ir": {"least_angstrom": 2.69, "mean_angstrom": 3.15, "film_atoms": 15, "film_atoms_near_the_least": 6, "near_means_within_angstrom": 0.35}}, "in_the_top_angstrom_of_a_cell_of_the_bare_face": "1 O", "area_angstrom2": 119.9, "film_principal_strains": [0.0683, 0.0279], "angle_as_laid_between_film_shortest_in_plane_bond_and_face_shortest_repeat_degrees": 16.0, "k_mesh": [3, 2, 1], "crystals": ["IrO₂ is indexed in P42/mnm, with a = 4.473 Å, c = 3.159 Å, as DFT relaxed it. It started from the Crystallography Open Database's entry 2101854, which PET-MAD relaxed first."], "structure_relaxed_by_PET_MAD": {"cell_angstrom": [[-6.326, 6.318, 0.0], [-6.326, -12.636, 0.0], [0.0, 0.0, 28.547]], "elements": ["O", "O", "O", "O", "O", "O", "O", "O", "O", "O", "O", "O", "O", "O", "O", "O", "O", "O", "Ir", "Ir", "Ir", "Ir", "Ir", "Ir", "Ir", "Ir", "Ir", "Ir", "Ir", "Ir", "O", "O", "O", "O", "O", "O", "O", "O", "O", "O", "O", "O", "O", "O", "O", "O", "O", "O", "O", "O", "O", "O", "O", "O", "Ir", "Ir", "Ir", "Ir", "Ir", "Ir", "Ir", "Ir", "Ir", "Ir", "Ir", "Ir", "O", "O", "O", "O", "O", "O", "O", "O", "O", "O", "O", "O", "O", "O", "O", "O", "O", "O", "O", "O", "O", "O", "O", "O", "Ir", "Ir", "Ir", "Ir", "Ir", "Ir", "Ir", "Ir", "Ir", "Ir", "Ir", "Ir", "O", "O", "O", "O", "O", "O", "Au", "Au", "Au", "Au", "Au", "Au", "Au", "Au", "Au", "Au", "Au", "Au", "Au", "Au", "Au", "Au", "Au", "Au", "Au", "Au", "Au", "Au", "Au", "Au", "Au", "Au", "Au", "Au", "Au", "Au", "Au", "Au", "Au", "Au", "Au", "Au", "Au", "Au", "Au", "Au", "Au", "Au", "Au", "Au", "Au", "Au", "Au", "Au", "Au", "Au", "Au", "Au", "Au", "Au", "Au", "Au", "Au", "Au", "Au", "Au"], "positions_angstrom": [[-9.486, -9.477, 5.5], [-9.486, -6.317, 5.5], [-9.486, -3.158, 5.5], [-3.16, 0.001, 5.5], [-9.486, 0.001, 5.5], [-3.16, -3.158, 5.5], [-5.11, 4.739, 6.649], [-11.436, -4.738, 6.649], [-5.11, -7.897, 6.649], [-5.11, 1.58, 6.649], [-5.11, -4.738, 6.649], [-5.11, -1.579, 6.649], [-7.527, -7.897, 6.635], [-7.527, -4.738, 6.635], [-7.527, -1.579, 6.635], [-7.527, -11.056, 6.635], [-7.527, 1.58, 6.635], [-1.201, -1.579, 6.635], [-6.318, -9.477, 6.73], [-6.318, -6.318, 6.73], [-6.318, -3.158, 6.73], [-12.644, -6.318, 6.73], [-6.318, 0.001, 6.73], [-6.318, 3.16, 6.73], [-9.482, -7.897, 6.664], [-9.482, -4.738, 6.664], [-9.482, -1.579, 6.664], [-3.156, 1.58, 6.664], [-3.156, -4.738, 6.664], [-3.156, -1.579, 6.664], [-9.482, -9.477, 7.898], [-9.482, -6.318, 7.898], [-9.482, -3.159, 7.898], [-3.156, 0.0, 7.898], [-9.482, 0.0, 7.898], [-3.156, -3.159, 7.898], [-6.364, -9.478, 8.64], [-6.364, -6.318, 8.64], [-6.364, -3.159, 8.64], [-0.038, -0.0, 8.64], [-6.364, -0.0, 8.64], [-6.364, 3.159, 8.64], [-8.279, -7.898, 9.856], [-8.279, -4.739, 9.856], [-8.279, -1.58, 9.856], [-1.953, 1.58, 9.856], [-8.279, 1.58, 9.856], [-1.953, -1.58, 9.856], [-10.699, -7.898, 9.856], [-10.699, -4.739, 9.856], [-4.373, -7.898, 9.856], [-4.373, 1.58, 9.856], [-4.373, -4.739, 9.856], [-4.373, -1.58, 9.856], [-3.163, 3.159, 9.856], [-9.489, -6.318, 9.856], [-9.489, -3.159, 9.856], [-3.163, 0.0, 9.856], [-3.163, -6.318, 9.856], [-3.163, -3.159, 9.856], [-6.326, -7.898, 9.856], [-6.326, -4.739, 9.856], [-6.326, -1.58, 9.856], [-6.326, -11.057, 9.856], [-6.326, 1.58, 9.856], [-6.326, 4.739, 9.856], [-6.298, -9.477, 11.078], [-6.324, -6.31, 11.097], [-6.29, -3.165, 11.102], [-12.608, -6.326, 11.087], [-6.307, -0.001, 11.088], [-6.335, 3.16, 11.091], [-3.194, 3.165, 11.791], [-9.504, -6.313, 11.802], [-9.49, -3.17, 11.796], [-3.174, -0.016, 11.812], [-3.182, -6.316, 11.796], [-3.184, -3.158, 11.82], [-5.125, 4.745, 13.15], [-11.458, -4.748, 13.108], [-5.124, -7.929, 13.086], [-5.113, 1.562, 13.12], [-5.133, -4.742, 13.18], [-5.127, -1.577, 13.158], [-7.548, -7.908, 13.07], [-7.546, -4.76, 13.149], [-7.558, -1.57, 13.07], [-7.553, -11.061, 13.014], [-7.542, 1.582, 13.104], [-1.208, -1.607, 13.127], [-6.347, -9.494, 13.085], [-6.329, -6.343, 13.134], [-6.352, -3.156, 13.14], [-0.022, -0.006, 13.102], [-6.339, 0.001, 13.117], [-6.315, 3.147, 13.142], [-9.499, -7.886, 13.023], [-9.502, -4.746, 13.038], [-9.504, -1.588, 13.008], [-3.164, 1.576, 13.013], [-3.174, -4.74, 13.044], [-3.158, -1.588, 13.074], [-3.152, 3.181, 14.198], [-9.502, -6.312, 14.276], [-9.466, -3.162, 14.232], [-3.036, 0.038, 14.274], [-3.196, -6.35, 14.213], [-3.156, -3.187, 14.282], [-10.799, -6.385, 16.158], [-12.934, -3.429, 15.716], [-13.445, -6.211, 15.648], [-14.867, -10.062, 16.242], [-15.609, -13.036, 16.306], [-10.198, -3.289, 16.272], [-15.676, -2.682, 16.266], [-16.425, -5.481, 16.249], [-17.108, -8.18, 16.325], [-17.734, -10.938, 16.258], [-12.359, -0.775, 15.769], [-12.214, -9.624, 15.784], [-12.817, -12.529, 15.78], [-19.714, -9.048, 15.787], [-14.401, 0.954, 16.263], [-9.784, -5.094, 18.465], [-11.928, -3.025, 18.387], [-12.651, -5.998, 18.309], [-13.448, -8.87, 18.334], [-14.308, -11.784, 18.398], [-15.176, -14.76, 18.406], [-14.081, -1.083, 18.262], [-14.752, -4.041, 18.408], [-15.523, -6.909, 18.406], [-16.483, -9.784, 18.518], [-17.458, -12.806, 18.423], [-10.643, -8.11, 18.442], [-17.797, -4.688, 18.41], [-18.706, -7.602, 18.447], [-19.484, -10.565, 18.461], [-8.499, -3.894, 20.679], [-10.607, -1.788, 20.679], [-11.451, -4.736, 20.679], [-12.294, -7.685, 20.679], [-13.138, -10.633, 20.679], [-13.981, -13.582, 20.679], [-12.716, 0.318, 20.679], [-13.559, -2.63, 20.679], [-14.403, -5.579, 20.679], [-15.246, -8.527, 20.679], [-16.09, -11.476, 20.679], [-15.668, -0.524, 20.679], [-16.512, -3.472, 20.679], [-17.355, -6.421, 20.679], [-18.198, -9.37, 20.679], [-11.029, -6.421, 23.046], [-13.138, -4.315, 23.046], [-13.981, -7.263, 23.046], [-14.825, -10.212, 23.046], [-15.668, -13.16, 23.046], [-10.186, -3.472, 23.046], [-15.246, -2.209, 23.046], [-16.09, -5.157, 23.046], [-16.933, -8.106, 23.046], [-17.777, -11.054, 23.046], [-12.294, -1.366, 23.046], [-11.872, -9.37, 23.046], [-12.716, -12.318, 23.046], [-19.885, -8.948, 23.046], [-14.403, 0.74, 23.046]]}, "structure_relaxed_by_DFT": {"cell_angstrom": [[-6.326, 6.318, 0.0], [-6.326, -12.636, 0.0], [0.0, 0.0, 28.547]], "elements": ["O", "O", "O", "O", "O", "O", "O", "O", "O", "O", "O", "O", "O", "O", "O", "O", "O", "O", "Ir", "Ir", "Ir", "Ir", "Ir", "Ir", "Ir", "Ir", "Ir", "Ir", "Ir", "Ir", "O", "O", "O", "O", "O", "O", "O", "O", "O", "O", "O", "O", "O", "O", "O", "O", "O", "O", "O", "O", "O", "O", "O", "O", "Ir", "Ir", "Ir", "Ir", "Ir", "Ir", "Ir", "Ir", "Ir", "Ir", "Ir", "Ir", "O", "O", "O", "O", "O", "O", "O", "O", "O", "O", "O", "O", "O", "O", "O", "O", "O", "O", "O", "O", "O", "O", "O", "O", "Ir", "Ir", "Ir", "Ir", "Ir", "Ir", "Ir", "Ir", "Ir", "Ir", "Ir", "Ir", "O", "O", "O", "O", "O", "O", "Au", "Au", "Au", "Au", "Au", "Au", "Au", "Au", "Au", "Au", "Au", "Au", "Au", "Au", "Au", "Au", "Au", "Au", "Au", "Au", "Au", "Au", "Au", "Au", "Au", "Au", "Au", "Au", "Au", "Au", "Au", "Au", "Au", "Au", "Au", "Au", "Au", "Au", "Au", "Au", "Au", "Au", "Au", "Au", "Au", "Au", "Au", "Au", "Au", "Au", "Au", "Au", "Au", "Au", "Au", "Au", "Au", "Au", "Au", "Au"], "positions_angstrom": [[-9.486, -9.477, 5.5], [-9.486, -6.317, 5.5], [-9.486, -3.158, 5.5], [-3.16, 0.001, 5.5], [-9.486, 0.001, 5.5], [-3.16, -3.158, 5.5], [-5.11, 4.739, 6.649], [-11.436, -4.738, 6.649], [-5.11, -7.897, 6.649], [-5.11, 1.58, 6.649], [-5.11, -4.738, 6.649], [-5.11, -1.579, 6.649], [-7.527, -7.897, 6.635], [-7.527, -4.738, 6.635], [-7.527, -1.579, 6.635], [-7.527, -11.056, 6.635], [-7.527, 1.58, 6.635], [-1.201, -1.579, 6.635], [-6.318, -9.477, 6.73], [-6.318, -6.318, 6.73], [-6.318, -3.158, 6.73], [-12.644, -6.318, 6.73], [-6.318, 0.001, 6.73], [-6.318, 3.16, 6.73], [-9.482, -7.897, 6.664], [-9.482, -4.738, 6.664], [-9.482, -1.579, 6.664], [-3.156, 1.58, 6.664], [-3.156, -4.738, 6.664], [-3.156, -1.579, 6.664], [-9.482, -9.477, 7.898], [-9.482, -6.318, 7.898], [-9.482, -3.159, 7.898], [-3.156, 0.0, 7.898], [-9.482, 0.0, 7.898], [-3.156, -3.159, 7.898], [-6.364, -9.478, 8.64], [-6.364, -6.318, 8.64], [-6.364, -3.159, 8.64], [-0.038, -0.0, 8.64], [-6.364, -0.0, 8.64], [-6.364, 3.159, 8.64], [-8.279, -7.898, 9.856], [-8.279, -4.739, 9.856], [-8.279, -1.58, 9.856], [-1.953, 1.58, 9.856], [-8.279, 1.58, 9.856], [-1.953, -1.58, 9.856], [-10.699, -7.898, 9.856], [-10.699, -4.739, 9.856], [-4.373, -7.898, 9.856], [-4.373, 1.58, 9.856], [-4.373, -4.739, 9.856], [-4.373, -1.58, 9.856], [-3.163, 3.159, 9.856], [-9.489, -6.318, 9.856], [-9.489, -3.159, 9.856], [-3.163, 0.0, 9.856], [-3.163, -6.318, 9.856], [-3.163, -3.159, 9.856], [-6.326, -7.898, 9.856], [-6.326, -4.739, 9.856], [-6.326, -1.58, 9.856], [-6.326, -11.057, 9.856], [-6.326, 1.58, 9.856], [-6.326, 4.739, 9.856], [-6.286, -9.477, 11.07], [-6.31, -6.313, 11.09], [-6.275, -3.162, 11.093], [-12.6, -6.322, 11.085], [-6.295, 0.002, 11.073], [-6.331, 3.158, 11.078], [-3.173, 3.166, 11.785], [-9.483, -6.311, 11.803], [-9.469, -3.168, 11.789], [-3.159, -0.008, 11.806], [-3.162, -6.312, 11.784], [-3.169, -3.152, 11.807], [-5.074, 4.738, 13.094], [-11.41, -4.742, 13.084], [-5.078, -7.924, 13.061], [-5.074, 1.572, 13.088], [-5.09, -4.74, 13.137], [-5.088, -1.57, 13.123], [-7.516, -7.906, 13.036], [-7.516, -4.75, 13.096], [-7.525, -1.562, 13.02], [-7.518, -11.062, 12.985], [-7.518, 1.589, 13.059], [-1.185, -1.599, 13.076], [-6.304, -9.492, 13.074], [-6.297, -6.337, 13.105], [-6.314, -3.154, 13.106], [0.024, -0.008, 13.082], [-6.305, 0.006, 13.095], [-6.288, 3.155, 13.101], [-9.456, -7.888, 12.992], [-9.462, -4.738, 13.006], [-9.466, -1.582, 12.969], [-3.126, 1.579, 12.986], [-3.144, -4.734, 12.998], [-3.13, -1.582, 13.026], [-3.075, 3.177, 14.157], [-9.452, -6.302, 14.257], [-9.389, -3.146, 14.198], [-3.008, 0.028, 14.247], [-3.146, -6.339, 14.15], [-3.144, -3.172, 14.232], [-11.006, -6.325, 15.944], [-13.046, -3.622, 15.707], [-13.676, -6.389, 15.607], [-14.816, -10.023, 16.128], [-15.683, -13.015, 16.227], [-10.334, -3.248, 16.137], [-15.688, -2.565, 16.183], [-16.558, -5.45, 16.122], [-17.192, -8.239, 16.125], [-17.856, -11.013, 16.031], [-12.303, -0.993, 15.764], [-12.154, -9.482, 15.751], [-12.892, -12.499, 15.765], [-19.828, -9.061, 15.731], [-14.389, 0.813, 16.081], [-9.805, -5.122, 18.224], [-11.96, -2.985, 18.252], [-12.698, -5.958, 18.155], [-13.491, -8.852, 18.201], [-14.332, -11.794, 18.24], [-15.167, -14.828, 18.212], [-14.144, -1.114, 18.126], [-14.786, -4.091, 18.195], [-15.556, -6.958, 18.159], [-16.55, -9.83, 18.287], [-17.458, -12.763, 18.281], [-10.716, -8.059, 18.277], [-17.851, -4.661, 18.268], [-18.719, -7.6, 18.262], [-19.535, -10.607, 18.256], [-8.534, -3.91, 20.447], [-10.643, -1.804, 20.447], [-11.486, -4.752, 20.447], [-12.33, -7.701, 20.447], [-13.173, -10.65, 20.447], [-14.017, -13.598, 20.447], [-12.751, 0.302, 20.447], [-13.595, -2.646, 20.447], [-14.438, -5.595, 20.447], [-15.282, -8.543, 20.447], [-16.125, -11.492, 20.447], [-15.704, -0.54, 20.447], [-16.547, -3.489, 20.447], [-17.39, -6.437, 20.447], [-18.234, -9.386, 20.447], [-11.064, -6.437, 22.814], [-13.173, -4.331, 22.814], [-14.017, -7.28, 22.814], [-14.86, -10.228, 22.814], [-15.704, -13.177, 22.814], [-10.221, -3.489, 22.814], [-15.282, -2.225, 22.814], [-16.125, -5.174, 22.814], [-16.969, -8.122, 22.814], [-17.812, -11.071, 22.814], [-12.33, -1.383, 22.814], [-11.908, -9.386, 22.814], [-12.751, -12.334, 22.814], [-19.921, -8.965, 22.814], [-14.438, 0.723, 22.814]]}, "notes_on_the_results": {"warnings": ["To fit the cell, the film's area is enlarged by over 5%. The metal's surface energy is that strained film's. The comparison with measurements used unstrained ones, so it doesn't test this one.", "The work to part, the contact angle and any cap on the work of adhesion are the strained film's too. A thick film or a drop would shed the strain, and its values would need a less strained cell."]}, "run_times": ["search of a film's placings with PET-MAD (168 atoms): 140 s on 16 vCPUs (AMD EPYC).", "r²SCAN+rVV10 relaxation of a slab, 5 runs (60 to 168 atoms): 74 to 1,160 s each on 16 vCPUs (AMD EPYC, Intel Xeon).", "r²SCAN+rVV10 relaxation of a metal's crystal and slab, 4 runs (8 atoms): 27 to 66 s each on 16 vCPUs (Intel Xeon)."]}